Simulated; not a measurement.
{"series": "A free film of La2O3, about 1.5 nm thick, at its crystal's own lattice, bare", "what_changes": "the phase and its face", "about": "These values are gathered from the members' own records, and the series may have further members that aren't given here. A pair of members is compared in the methods that have both. The methods disagree on it if two put it in opposite orders, each by more than any stated margin, and it's otherwise too close to tell if one is within that margin. Signs are counted likewise. A percentage is null where the mean size is within the margin. Agreement between methods doesn't show that they're right.", "quantities": [{"quantity": "the mean surface energy of its two faces, in J/m²", "methods_and_checks": ["Single points, in VASP unless another code is named, on r²SCAN+rVV10 structures that the learned potential PET-MAD searched, at 0 K with static nuclei. One-shot HSE06 is HSE06's energy and levels on r²SCAN+rVV10's orbitals, without self-consistency. r²SCAN+rVV10's bare surface energies, as means over Wulff shapes, against 17 measured on oxides, nearly all by calorimetry on powders: 28% off on average (our mark is 25%), and 7 are too large in size; the changes between them are 79% off (mark 50%), and 37 of 49 go the right way. This missed our marks. The measurements disagree too: monoclinic ZrO2 has 3.45 J/m² by its heat of solution (Radha et al., 2009), and 1.93 by that of adsorbing water (Drazin and Castro, 2015). r²SCAN+rVV10's shifts of the outer atoms, against 18 from diffraction on TiO2, Al2O3, MgO and ZnO: 64% off on average (our mark is 40%), and 12 are too large in size; 16 of 18 have the right sign. This missed our marks. A search with twice the effort, from another seed, found a lower form, by over 0.02 J/m², in 0 of 40 bare films that keep their phase. The largest gain was 0.00 J/m², or 0% of their mean surface energy. The records give the forms so found, but a film with no such start may have missed as much."], "members": [{"member": "hexagonal (P-3m1), (0001) with 4 layers (1.2 nm)", "r²SCAN+rVV10": 0.973, "r²SCAN": 0.791, "PBEsol": 0.794, "LDA": 0.966, "one-shot HSE06": 0.722, "HSE06": 0.725}, {"member": "hexagonal (P-3m1), (01-11) with 6 layers (1.8 nm)", "r²SCAN+rVV10": 0.932, "r²SCAN": 0.752, "PBEsol": 0.721, "LDA": 0.855, "one-shot HSE06": 0.674, "HSE06": 0.675}, {"member": "hexagonal (P-3m1), (10-10) with 4 layers (1.4 nm)", "note": "A film that we count as having left this phase is 0.11 J/m² lower in r²SCAN+rVV10. Any faces with which it leaves its phase are passed over, so its faces needn't be those that it has at other thicknesses.", "r²SCAN+rVV10": 1.645, "r²SCAN": 1.432, "PBEsol": 1.385, "LDA": 1.589, "one-shot HSE06": 1.328, "HSE06": 1.329}, {"member": "hexagonal (P-3m1), (10-11) with 6 layers (1.8 nm)", "r²SCAN+rVV10": 1.495, "r²SCAN": 1.298, "PBEsol": 1.194, "LDA": 1.317, "one-shot HSE06": 1.201, "HSE06": 1.202}, {"member": "hexagonal (P-3m1), (11-20) with 8 layers (1.6 nm)", "r²SCAN+rVV10": 1.315, "r²SCAN": 1.126, "PBEsol": 1.072, "LDA": 1.22, "one-shot HSE06": 1.042, "HSE06": 1.042}], "agreement": {"margin": 0.02, "all methods": {"on_each_member's_sign": {"agree": 5, "disagree": 0}, "on_each_pair's_order": {"agree": 10, "disagree": 0}}, "r²SCAN against r²SCAN+rVV10": {"on_each_member's_sign": {"agree": 5, "disagree": 0}, "on_each_pair's_order": {"agree": 10, "disagree": 0}, "mean_difference": -0.192, "mean_absolute_difference_as_percent_of_the_mean_size": 15.1, "mean_absolute_difference_in_changes_between_members_as_percent_of_their_mean_size": 4.2}, "PBEsol against r²SCAN+rVV10": {"on_each_member's_sign": {"agree": 5, "disagree": 0}, "on_each_pair's_order": {"agree": 10, "disagree": 0}, "mean_difference": -0.239, "mean_absolute_difference_as_percent_of_the_mean_size": 18.8, "mean_absolute_difference_in_changes_between_members_as_percent_of_their_mean_size": 15.0}, "LDA against r²SCAN+rVV10": {"on_each_member's_sign": {"agree": 5, "disagree": 0}, "on_each_pair's_order": {"agree": 10, "disagree": 0}, "mean_difference": -0.0826, "mean_absolute_difference_as_percent_of_the_mean_size": 6.5, "mean_absolute_difference_in_changes_between_members_as_percent_of_their_mean_size": 19.6}, "one-shot HSE06 against r²SCAN+rVV10": {"on_each_member's_sign": {"agree": 5, "disagree": 0}, "on_each_pair's_order": {"agree": 10, "disagree": 0}, "mean_difference": -0.279, "mean_absolute_difference_as_percent_of_the_mean_size": 21.9, "mean_absolute_difference_in_changes_between_members_as_percent_of_their_mean_size": 8.6}, "HSE06 against r²SCAN+rVV10": {"on_each_member's_sign": {"agree": 5, "disagree": 0}, "on_each_pair's_order": {"agree": 10, "disagree": 0}, "mean_difference": -0.277, "mean_absolute_difference_as_percent_of_the_mean_size": 21.8, "mean_absolute_difference_in_changes_between_members_as_percent_of_their_mean_size": 8.8}}}, {"quantity": "the film's energy over the compound's usual crystal, in meV per cation", "methods_and_checks": ["Single points, in VASP unless another code is named, on r²SCAN+rVV10 structures that the learned potential PET-MAD searched, at 0 K with static nuclei. One-shot HSE06 is HSE06's energy and levels on r²SCAN+rVV10's orbitals, without self-consistency. r²SCAN+rVV10's bare surface energies, as means over Wulff shapes, against 17 measured on oxides, nearly all by calorimetry on powders: 28% off on average (our mark is 25%), and 7 are too large in size; the changes between them are 79% off (mark 50%), and 37 of 49 go the right way. This missed our marks. The measurements disagree too: monoclinic ZrO2 has 3.45 J/m² by its heat of solution (Radha et al., 2009), and 1.93 by that of adsorbing water (Drazin and Castro, 2015). r²SCAN+rVV10's shifts of the outer atoms, against 18 from diffraction on TiO2, Al2O3, MgO and ZnO: 64% off on average (our mark is 40%), and 12 are too large in size; 16 of 18 have the right sign. This missed our marks. A search with twice the effort, from another seed, found a lower form, by over 0.02 J/m², in 0 of 40 bare films that keep their phase. The largest gain was 0.00 J/m², or 0% of their mean surface energy. The records give the forms so found, but a film with no such start may have missed as much."], "members": [{"member": "hexagonal (P-3m1), (0001) with 4 layers (1.2 nm)", "r²SCAN+rVV10": 405.8, "r²SCAN": 329.9, "PBEsol": 331.0, "LDA": 402.9, "one-shot HSE06": 301.1, "HSE06": 302.1}, {"member": "hexagonal (P-3m1), (01-11) with 6 layers (1.8 nm)", "r²SCAN+rVV10": 265.3, "r²SCAN": 213.9, "PBEsol": 205.0, "LDA": 243.4, "one-shot HSE06": 191.7, "HSE06": 192.2}, {"member": "hexagonal (P-3m1), (10-10) with 4 layers (1.4 nm)", "note": "A film that we count as having left this phase is 0.11 J/m² lower in r²SCAN+rVV10. Any faces with which it leaves its phase are passed over, so its faces needn't be those that it has at other thicknesses.", "r²SCAN+rVV10": 612.8, "r²SCAN": 533.3, "PBEsol": 515.9, "LDA": 592.1, "one-shot HSE06": 494.6, "HSE06": 495.1}, {"member": "hexagonal (P-3m1), (10-11) with 6 layers (1.8 nm)", "r²SCAN+rVV10": 425.3, "r²SCAN": 369.3, "PBEsol": 339.8, "LDA": 374.6, "one-shot HSE06": 341.7, "HSE06": 341.9}, {"member": "hexagonal (P-3m1), (11-20) with 8 layers (1.6 nm)", "r²SCAN+rVV10": 424.3, "r²SCAN": 363.3, "PBEsol": 346.0, "LDA": 393.6, "one-shot HSE06": 336.2, "HSE06": 336.2}], "agreement": {"margin": 3.0, "all methods": {"on_each_member's_sign": {"agree": 5, "disagree": 0}, "on_each_pair's_order": {"agree": 7, "disagree": 3}}, "r²SCAN against r²SCAN+rVV10": {"on_each_member's_sign": {"agree": 5, "disagree": 0}, "on_each_pair's_order": {"agree": 9, "disagree": 0, "too_close_to_tell": 1}, "mean_difference": -64.8, "mean_absolute_difference_as_percent_of_the_mean_size": 15.2, "mean_absolute_difference_in_changes_between_members_as_percent_of_their_mean_size": 10.7}, "PBEsol against r²SCAN+rVV10": {"on_each_member's_sign": {"agree": 5, "disagree": 0}, "on_each_pair's_order": {"agree": 9, "disagree": 0, "too_close_to_tell": 1}, "mean_difference": -79.2, "mean_absolute_difference_as_percent_of_the_mean_size": 18.6, "mean_absolute_difference_in_changes_between_members_as_percent_of_their_mean_size": 11.7}, "LDA against r²SCAN+rVV10": {"on_each_member's_sign": {"agree": 5, "disagree": 0}, "on_each_pair's_order": {"agree": 7, "disagree": 2, "too_close_to_tell": 1}, "mean_difference": -25.4, "mean_absolute_difference_as_percent_of_the_mean_size": 5.9, "mean_absolute_difference_in_changes_between_members_as_percent_of_their_mean_size": 14.8}, "one-shot HSE06 against r²SCAN+rVV10": {"on_each_member's_sign": {"agree": 5, "disagree": 0}, "on_each_pair's_order": {"agree": 9, "disagree": 0, "too_close_to_tell": 1}, "mean_difference": -93.6, "mean_absolute_difference_as_percent_of_the_mean_size": 21.9, "mean_absolute_difference_in_changes_between_members_as_percent_of_their_mean_size": 15.4}, "HSE06 against r²SCAN+rVV10": {"on_each_member's_sign": {"agree": 5, "disagree": 0}, "on_each_pair's_order": {"agree": 9, "disagree": 0, "too_close_to_tell": 1}, "mean_difference": -93.2, "mean_absolute_difference_as_percent_of_the_mean_size": 21.8, "mean_absolute_difference_in_changes_between_members_as_percent_of_their_mean_size": 15.3}}}, {"quantity": "the film's gap, in eV", "methods_and_checks": ["Single points, in VASP unless another code is named, on r²SCAN+rVV10 structures that the learned potential PET-MAD searched, at 0 K with static nuclei. One-shot HSE06 is HSE06's energy and levels on r²SCAN+rVV10's orbitals, without self-consistency. The crystals' ionisation energies in HSE06, one-shot or self-consistent, against 9 from photoemission on oxides and GaN: 7% off on average (our mark is 10%), and 3 are too large in size; the changes between them are 71% off (mark 50%), and 24 of 27 go the right way. This missed our marks. A search with twice the effort, from another seed, found a lower form, by over 0.02 J/m², in 0 of 40 bare films that keep their phase. The largest gain was 0.00 J/m², or 0% of their mean surface energy. The records give the forms so found, but a film with no such start may have missed as much. One-shot gaps are wider than self-consistent ones by 10% in TiO2, 32% in CeO2, and within 5% of them in our other compounds that had both."], "members": [{"member": "hexagonal (P-3m1), (0001) with 4 layers (1.2 nm)", "r²SCAN+rVV10": 4.49, "one-shot HSE06": 5.44, "HSE06": 5.32}, {"member": "hexagonal (P-3m1), (01-11) with 6 layers (1.8 nm)", "r²SCAN+rVV10": 3.88, "one-shot HSE06": 4.76, "HSE06": 4.67}, {"member": "hexagonal (P-3m1), (10-10) with 4 layers (1.4 nm)", "note": "A film that we count as having left this phase is 0.11 J/m² lower in r²SCAN+rVV10. Any faces with which it leaves its phase are passed over, so its faces needn't be those that it has at other thicknesses.", "r²SCAN+rVV10": 3.3, "one-shot HSE06": 4.26, "HSE06": 4.11}, {"member": "hexagonal (P-3m1), (10-11) with 6 layers (1.8 nm)", "r²SCAN+rVV10": 1.53, "one-shot HSE06": 2.21, "HSE06": 1.98}, {"member": "hexagonal (P-3m1), (11-20) with 8 layers (1.6 nm)", "r²SCAN+rVV10": 3.17, "one-shot HSE06": 3.95, "HSE06": 3.79}], "agreement": {"margin": 0.05, "all methods": {"on_each_member's_sign": {"agree": 5, "disagree": 0}, "on_each_pair's_order": {"agree": 10, "disagree": 0}}, "one-shot HSE06 against r²SCAN+rVV10": {"on_each_member's_sign": {"agree": 5, "disagree": 0}, "on_each_pair's_order": {"agree": 10, "disagree": 0}, "mean_difference": 0.85, "mean_absolute_difference_as_percent_of_the_mean_size": 26.0, "mean_absolute_difference_in_changes_between_members_as_percent_of_their_mean_size": 11.0}, "HSE06 against r²SCAN+rVV10": {"on_each_member's_sign": {"agree": 5, "disagree": 0}, "on_each_pair's_order": {"agree": 10, "disagree": 0}, "mean_difference": 0.7, "mean_absolute_difference_as_percent_of_the_mean_size": 21.4, "mean_absolute_difference_in_changes_between_members_as_percent_of_their_mean_size": 14.3}}}, {"quantity": "the crystal's ionisation energy through the film's faces, as their mean, in eV", "methods_and_checks": ["Single points, in VASP unless another code is named, on r²SCAN+rVV10 structures that the learned potential PET-MAD searched, at 0 K with static nuclei. One-shot HSE06 is HSE06's energy and levels on r²SCAN+rVV10's orbitals, without self-consistency. The crystals' ionisation energies in HSE06, one-shot or self-consistent, against 9 from photoemission on oxides and GaN: 7% off on average (our mark is 10%), and 3 are too large in size; the changes between them are 71% off (mark 50%), and 24 of 27 go the right way. This missed our marks. A search with twice the effort, from another seed, found a lower form, by over 0.02 J/m², in 0 of 40 bare films that keep their phase. The largest gain was 0.00 J/m², or 0% of their mean surface energy. The records give the forms so found, but a film with no such start may have missed as much. One-shot gaps are wider than self-consistent ones by 10% in TiO2, 32% in CeO2, and within 5% of them in our other compounds that had both."], "members": [{"member": "hexagonal (P-3m1), (0001) with 4 layers (1.2 nm)", "r²SCAN+rVV10": 5.67, "one-shot HSE06": 6.4, "HSE06": 6.29}, {"member": "hexagonal (P-3m1), (01-11) with 6 layers (1.8 nm)", "r²SCAN+rVV10": 5.26, "one-shot HSE06": 5.97, "HSE06": 5.87}, {"member": "hexagonal (P-3m1), (10-10) with 4 layers (1.4 nm)", "note": "A film that we count as having left this phase is 0.11 J/m² lower in r²SCAN+rVV10. Any faces with which it leaves its phase are passed over, so its faces needn't be those that it has at other thicknesses.", "r²SCAN+rVV10": 5.55, "one-shot HSE06": 6.27, "HSE06": 6.21}, {"member": "hexagonal (P-3m1), (10-11) with 6 layers (1.8 nm)", "r²SCAN+rVV10": 2.35, "one-shot HSE06": 3.07, "HSE06": 2.8}, {"member": "hexagonal (P-3m1), (11-20) with 8 layers (1.6 nm)", "r²SCAN+rVV10": 4.38, "one-shot HSE06": 5.09, "HSE06": 4.94}], "agreement": {"margin": 0.05, "all methods": {"on_each_member's_sign": {"agree": 5, "disagree": 0}, "on_each_pair's_order": {"agree": 10, "disagree": 0}}, "one-shot HSE06 against r²SCAN+rVV10": {"on_each_member's_sign": {"agree": 5, "disagree": 0}, "on_each_pair's_order": {"agree": 10, "disagree": 0}, "mean_difference": 0.718, "mean_absolute_difference_as_percent_of_the_mean_size": 15.5, "mean_absolute_difference_in_changes_between_members_as_percent_of_their_mean_size": 0.6}, "HSE06 against r²SCAN+rVV10": {"on_each_member's_sign": {"agree": 5, "disagree": 0}, "on_each_pair's_order": {"agree": 10, "disagree": 0}, "mean_difference": 0.58, "mean_absolute_difference_as_percent_of_the_mean_size": 12.5, "mean_absolute_difference_in_changes_between_members_as_percent_of_their_mean_size": 6.1}}}, {"quantity": "the mean surface stress, in N/m", "methods_and_checks": ["Single points, in VASP unless another code is named, on r²SCAN+rVV10 structures that the learned potential PET-MAD searched, at 0 K with static nuclei. One-shot HSE06 is HSE06's energy and levels on r²SCAN+rVV10's orbitals, without self-consistency. It hasn't been checked against measurements. A search with twice the effort, from another seed, found a lower form, by over 0.02 J/m², in 0 of 40 bare films that keep their phase. The largest gain was 0.00 J/m², or 0% of their mean surface energy. The records give the forms so found, but a film with no such start may have missed as much."], "members": [{"member": "hexagonal (P-3m1), (0001) with 4 layers (1.2 nm)", "r²SCAN+rVV10": 3.04}, {"member": "hexagonal (P-3m1), (01-11) with 6 layers (1.8 nm)", "r²SCAN+rVV10": 1.55}, {"member": "hexagonal (P-3m1), (10-10) with 4 layers (1.4 nm)", "note": "A film that we count as having left this phase is 0.11 J/m² lower in r²SCAN+rVV10. Any faces with which it leaves its phase are passed over, so its faces needn't be those that it has at other thicknesses.", "r²SCAN+rVV10": 1.36}, {"member": "hexagonal (P-3m1), (10-11) with 6 layers (1.8 nm)", "r²SCAN+rVV10": -1.26}, {"member": "hexagonal (P-3m1), (11-20) with 8 layers (1.6 nm)", "r²SCAN+rVV10": 0.61}]}]}